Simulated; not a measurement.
{"formula": "Sn4GeS5", "space_group": "I4", "property": "infrared spectrum", "method": {"name": "r²SCAN, from the harmonic vibrations at Γ and the Born charges", "program": "dft", "known_error": "In our tests of r²SCAN on 200 measured infrared and Raman lines of 41 crystals, half of the frequencies were within 1.6% and nine in ten within 7%, soft ones worst, but no intensity was compared with a measurement."}, "notes": ["By symmetry, the optical modes are 6B, seen in Raman spectra alone; and 7A + 7E, seen in both Raman and infrared spectra.", "Only a few kinds of bond are examined in naming a mode's motion, so it may also stretch others.", "An imaginary frequency means that in r²SCAN the crystal would distort along that vibration.", "The lines are at their harmonic, transverse frequencies, and a negative one is imaginary. Stability away from Γ wasn't calculated. Intensities are areas, averaged over directions and for a mole of the formula as it's written. A relative one has the largest as 100, and is null where symmetry forbids the line. Brackets give the direction of the field that is absorbed. Only the main shares of the kinetic energy are given.", "The values leave out spin–orbit coupling."], "caution": "Some of these results are doubtful; see the notes after them.", "structure": {"cell": {"a": 9.12, "c": 5.817}, "sites": [["Sn", "8c", 0.1066, 0.2988, 0], ["Ge", "2a", 0, 0, 0.4872], ["S", "2a", 0, 0, 0.0646], ["S", "8c", 0.104, 0.2838, 0.5368]], "relaxed_in": "r²SCAN", "starting_structure": "a calculated one from the Alexandria database"}, "values": {"infrared_active_lines": 14, "strongest_line_cm-1": null, "as_calculated_for_the_unstable_structure": {"strongest_line_cm-1": null, "its_intensity_km_per_mol": null, "total_intensity_km_per_mol": 12488, "highest_polar_longitudinal_frequency_cm-1": 247, "lines": [{"frequency_cm-1": -56, "symmetry": "E (⊥ c)", "relative_intensity": 100, "raman_active": true, "kinetic_energy": "S 61%, Ge 27%", "motion": "stretches Ge–S"}, {"frequency_cm-1": 42, "symmetry": "B", "relative_intensity": null, "raman_active": true, "kinetic_energy": "Sn 76%, S 24%"}, {"frequency_cm-1": 56, "symmetry": "E (⊥ c)", "relative_intensity": 69, "raman_active": true, "kinetic_energy": "Sn 59%, S 33%"}, {"frequency_cm-1": 60, "symmetry": "B", "relative_intensity": null, "raman_active": true, "kinetic_energy": "Sn 65%, S 35%"}, {"frequency_cm-1": 64, "symmetry": "A (∥ c)", "relative_intensity": 0, "raman_active": true, "kinetic_energy": "Sn 49%, S 47%"}, {"frequency_cm-1": 77, "symmetry": "A (∥ c)", "relative_intensity": 4, "raman_active": true, "kinetic_energy": "Sn 71%, S 23%"}, {"frequency_cm-1": 79, "symmetry": "E (⊥ c)", "relative_intensity": 2, "raman_active": true, "kinetic_energy": "Sn 90%"}, {"frequency_cm-1": 88, "symmetry": "B", "relative_intensity": null, "raman_active": true, "kinetic_energy": "Sn 70%, S 30%"}, {"frequency_cm-1": 93, "symmetry": "E (⊥ c)", "relative_intensity": 6, "raman_active": true, "kinetic_energy": "Sn 44%, S 35%, Ge 20%"}, {"frequency_cm-1": 95, "symmetry": "A (∥ c)", "relative_intensity": 3, "raman_active": true, "kinetic_energy": "Ge 39%, S 38%, Sn 23%"}, {"frequency_cm-1": 100, "symmetry": "A (∥ c)", "relative_intensity": 5, "raman_active": true, "kinetic_energy": "Sn 77%, S 17%"}, {"frequency_cm-1": 113, "symmetry": "B", "relative_intensity": null, "raman_active": true, "kinetic_energy": "Sn 69%, S 31%"}, {"frequency_cm-1": 134, "symmetry": "A (∥ c)", "relative_intensity": 65, "raman_active": true, "kinetic_energy": "S 80%"}, {"frequency_cm-1": 135, "symmetry": "E (⊥ c)", "relative_intensity": 17, "raman_active": true, "kinetic_energy": "S 70%, Sn 20%"}, {"frequency_cm-1": 139, "symmetry": "B", "relative_intensity": null, "raman_active": true, "kinetic_energy": "S 82%, Sn 18%"}, {"frequency_cm-1": 153, "symmetry": "E (⊥ c)", "relative_intensity": 10, "raman_active": true, "kinetic_energy": "S 79%, Ge 16%"}, {"frequency_cm-1": 187, "symmetry": "A (∥ c)", "relative_intensity": 3, "raman_active": true, "kinetic_energy": "S 92%", "motion": "stretches Ge–S"}, {"frequency_cm-1": 201, "symmetry": "B", "relative_intensity": null, "raman_active": true, "kinetic_energy": "S 98%"}, {"frequency_cm-1": 207, "symmetry": "E (⊥ c)", "relative_intensity": 4, "raman_active": true, "kinetic_energy": "S 95%"}, {"frequency_cm-1": 213, "symmetry": "A (∥ c)", "relative_intensity": 5, "raman_active": true, "kinetic_energy": "S 80%, Ge 20%", "motion": "stretches Ge–S"}]}}, "ground_state": {"method": "r²SCAN", "program": "dft", "energy_above_hull_meV_per_atom": 113, "magnetic_order": "none"}, "notes_on_the_results": {"notes": ["The mode at 56i cm⁻¹ would give the strongest line if its frequency were real. No line or strength counts as a value, since the structure is unstable.", "The Born charges, as means over directions and each element's atoms, are 4.67 for Sn, 4.16 for Ge and −4.57 for S. A line's dipole needn't follow from the mean Born charges, since their principal values run from 3.00 to 4.74 for Ge and from −4.98 to −3.48 for S.", "The remaining notes are on the crystal's structure and ground state.", "At its size, the gap in r²SCAN is typically 20 to 40% too narrow, by our tests, and can be under half the real one."]}, "run_times": {"this_property": ["r²SCAN DFPT Γ-point phonons, permittivity and Born charges with their ground state (10 atoms, 160 k-points, 8×8×8 k-mesh for the density and further k-points of its own for the field's response): 88 s on 16 vCPUs (AMD EPYC)."]}}